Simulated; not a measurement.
{"formula": "Li2HgSiO4", "space_group": "I-42m", "property": "refractive index and optical absorption", "method": {"name": "r²SCAN by independent particles, moved to HSE06's gap, without excitons, local fields, phonons or spin–orbit coupling", "program": "dft", "known_error": "In our tests on 54 crystals with direct gaps over 1.2 eV, it missed the refractive index measured below the gap by 3% on average, while Abbe numbers were about a quarter too high, and absorption near the edge was often only half the measured."}, "notes": ["If p, d or f levels of Hg form a band edge, spin–orbit coupling mixes them, which can shrink the spread between polarisations.", "The onsets share the error of HSE06's gap. In our tests on 150 semiconductors to which it gave 1 to 4 eV, HSE06 missed the measured gap by 0.3 eV on average, and was up to about 1 eV too narrow in ionic ones.", "The remaining notes are on the crystal's structure and ground state.", "The gap in r²SCAN is typically 20 to 30% too narrow, by our tests."], "values": {"refractive_index_at_long_wavelengths": 1.86, "electronic_permittivity": 3.46, "refractive_index_at_589_nm": 1.91, "refractive_index_at_589_nm_by_polarisation": {"across c": 1.94, "along c": 1.85}, "birefringence_at_long_wavelengths": 0.08, "birefringence_at_589_nm": 0.091, "abbe_number": 23, "onset_of_direct_absorption_at_1_per_μm_eV": 3.8, "onset_above_band_gap_eV": 1.06, "onset_of_direct_absorption_at_10_per_μm_eV": 4.33, "direct_absorption_at_589_nm_per_μm": 0, "efficiency_of_an_ideal_solar_cell_0.5_μm_thick_by_direct_absorption_percent": 0.2}, "structure": {"cell": {"a": 4.704, "c": 8.008}, "sites": [["Li", "4d", 0, 0.5, 0.25], ["Hg", "2a", 0, 0, 0], ["Si", "2b", 0, 0, 0.5], ["O", "8i", 0.1961, 0.1961, 0.3758]], "relaxed_in": "r²SCAN", "starting_structure": "a calculated one, made by putting other elements into a structure from the Materials Project or the Crystallography Open Database and relaxing it with the learned potential PET-OMat"}, "ground_state": {"method": "r²SCAN", "program": "dft", "energy_above_hull_meV_per_atom": 22, "magnetic_order": "none"}, "notes_on_the_results": {"notes": ["Every transition is moved up by 1.13 eV, which makes the least direct gap 3.77 eV, as in HSE06. The band gap in HSE06 is 2.73 eV, and without phonons nothing is absorbed between the two.", "The transition across r²SCAN's least direct gap, at Γ, is allowed: its Kane energy 2|p|²/m is 1.28 eV, as a mean over polarisations (0.00 across c and 3.8 along c).", "Some polarisation reaches 1 per μm at 3.77 eV, and at 3.95 eV all of them do, a spread of 0.18 eV. By axis, it is first reached at 3.95 eV across c and 3.77 eV along c.", "Up to 11 eV, the mean ε₂, smoothed by 0.1 eV, has peaks of 5.7 at 5.3 eV, 1.4 at 8.6 eV and 4.9 at 10.4 eV.", "Sunlight (AM1.5G) offers 3.7 mA/cm² above the band gap of 2.73 eV, of which a film 500 nm thick on a mirror, with no reflection at its front, absorbs 0.1 by direct transitions. With only the radiative loss of a perfect absorber with that gap, a film's efficiency would be 0.2%. With so indirect a gap a real film also absorbs with a phonon's help, as silicon does, and could be far more efficient."]}, "run_times": {"this_property": ["HSE06 single point with band energies (8 atoms, 5×5×5 k-mesh, bands at 2 k-points): 9 s on 16 vCPUs (AMD EPYC).", "r²SCAN single point with independent-particle optics (8 atoms, 200 k-points, 100-point k-mesh for the optics, 49 bands, k·p interpolation between the k-points): 19 s on 4 vCPUs (Intel Xeon).", "r²SCAN single point with independent-particle optics (8 atoms, 200 k-points, 1 k-point for the optics, 13 empty bands): 7 s on 4 vCPUs (Intel Xeon).", "Together these used 4.1 vCPU-minutes."]}}